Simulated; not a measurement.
{"formula": "Ba4AlIr2O10", "space_group": "Cmc2_1", "property": "Mössbauer parameters", "of": {"nucleus": "193Ir"}, "method": {"name": "r²SCAN", "program": "dft", "known_error": "These runs use the DFT code's usual PAW data, as the ground state did."}, "notes": ["The hyperfine field rests on the calculated magnetic order, leaves out its orbital and dipolar parts, which can be as large, and isn't given as a value. It has hardly been tested at this nucleus, and may be several times off.", "Spin–orbit coupling is left out, which can move the gradients at and beside Ir. In our tests it moved some heavy elements' by next to nothing, and Bi's in Bi₂Se₃ by over half.", "The gradients are those of the magnetic state, whose order, uneven filling of the orbitals or slight distortion can give a site a gradient or an asymmetry that the structure's symmetry forbids.", "The gradient at Ir depends on how its open d shell is filled, which spin–orbit coupling, left out here, can change. In our tests on four salts of Fe with nearly degenerate d orbitals, the splittings were mostly 1.6 to 3 times too large.", "The remaining notes are on the crystal's structure and ground state.", "r²SCAN can choose the wrong magnetic order, or give one to a crystal that really has none."], "caution": "The crystal's structure or ground state is in some doubt; see the notes after the results.", "structure": {"cell": {"a": 5.701, "b": 13.423, "c": 12.948}, "sites": [["Ba", "4a", 0, 0.0051, 0], ["Ba", "4a", 0, 0.2113, 0.2406], ["Ba", "4a", 0, 0.29, 0.522], ["Ba", "4a", 0, 0.4886, 0.7662], ["Al", "4a", 0, 0.3871, 0.0378], ["Ir", "4a", 0, 0.1313, 0.7335], ["Ir", "4a", 0, 0.246, 0.8858], ["O", "4a", 0, 0.0138, 0.2255], ["O", "4a", 0, 0.2081, 0.0322], ["O", "4a", 0, 0.2879, 0.733], ["O", "4a", 0, 0.4812, 0.5433], ["O", "8b", 0.2179, 0.3546, 0.9253], ["O", "8b", 0.2303, 0.1348, 0.8498], ["O", "8b", 0.2468, 0.3631, 0.1309]], "relaxed_in": "r²SCAN", "starting_structure": "a calculated one from the Materials Project"}, "values": {"sites": {"Ir1": {"isomer_shift_mm_per_s": -0.32, "quadrupole_splitting_mm_per_s": 5.67, "Vzz_1e21_V_per_m2": 34.4, "asymmetry": 0.66, "Vzz_axis": "at 76° to its shortest bond (to O)", "contact_hyperfine_field_T": null}, "Ir2": {"isomer_shift_mm_per_s": -0.48, "quadrupole_splitting_mm_per_s": 5.15, "Vzz_1e21_V_per_m2": 31.1, "asymmetry": 0.68, "Vzz_axis": "at 55° to its shortest bond (to O)", "contact_hyperfine_field_T": null}}, "mean_isomer_shift_mm_per_s": -0.4}, "ground_state": {"method": "r²SCAN", "program": "dft", "energy_above_hull_meV_per_atom": 20, "magnetic_order": "antiferromagnetic"}, "notes_on_the_results": {"notes": ["The parameters are for atoms at rest. Velocities are for the γ ray of 73 keV. The splitting has the sign of eQVzz, for the ground level's tabulated quadrupole moment Q of +751 mb (Stone, IAEA, INDC(NDS)-0833, 2021). A site's number counts its element's sites in the structure's order.", "At Ir1 the calculation gives a contact hyperfine field of size 19.8 T.", "At Ir2 the calculation gives a contact hyperfine field of size 1.7 T.", "By Löwdin's projections in the DFT code, Ir1's d orbitals hold 6.90 electrons, and dxy + dx²−y² − (dxz + dyz)/2 − dz² is +0.43, with z along the axis of Vzz; Ir2's d orbitals hold 7.04 electrons, and dxy + dx²−y² − (dxz + dyz)/2 − dz² is +0.53, with z along the axis of Vzz. These counts move charge from anions to cations, so they compare only between sites with like neighbours, and to about 0.03 electron. A positive imbalance makes Vzz more positive, but uneven p orbitals, which aren't counted, often outweigh it.", "The isomer shift is against Ir metal, from the density at the nucleus by a straight line that is fitted to the measured shifts of 7 sites. So few sites make the known error itself unsure, and five of them are complex ions, which we calculated in salts of our own choice.", "The remaining notes are on the crystal's structure and ground state.", "In r²SCAN, a gap as narrow as this crystal's is often half the real one, or less.", "We don't give the band gap with spin–orbit coupling, which is in doubt."]}, "run_times": {"this_property": ["r²SCAN single point with electric field gradients (68 atoms, 96 k-points, spin-polarised): 8.7 min on 16 vCPUs (Intel Xeon).", "r²SCAN single point (68 atoms, 96 k-points, spin-polarised): 16 min on 16 vCPUs (Intel Xeon).", "Together these used 6.7 vCPU-hours."]}}